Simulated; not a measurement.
{"formula": "ZnIr2S4", "space_group": "Fd-3m", "property": "band gap's change with temperature", "method": {"name": "the non-adiabatic theory of Allen, Heine and Cardona, with r²SCAN's electrons and harmonic phonons from displaced atoms in a supercell, and a learned potential's thermal expansion", "program": "VASP 6.6.1, with our DFT code for the Born charges, the electronic permittivity and the expansion's effect on the gap; UPET 0.3.1 for the learned potentials; phonopy 4.13.0 to test the phonons; and our own scripts for the force constants, the longest polar waves, Fröhlich's estimate and the expansion", "known_error": "In our tests on tetrahedral group IV, III–V and II–VI semiconductors, 12 slopes near 300 K were typically 12% off measurement, mostly too gentle, and 15 zero-point shifts 40% off (most against the values in Miglio et al., arXiv:2011.12765), mostly too large in size, but other crystals may err far more: in LiH the method missed nearly all of the gap's measured fall from 0 to 300 K."}, "notes": ["Each shift, and each change of the cell, is from the static crystal, whose atoms are at rest. A band edge's shift is positive upward in energy. The edges' wave vectors are the ground state's, and a real or warm crystal may order its valleys otherwise. Excitons, spin–orbit coupling and the phonons' anharmonicity are left out.", "The thermal expansion is by the quasi-harmonic approximation to first order, in the learned potential PET-OMAD, on a structure that the potential relaxed and DFT didn't. Its strains are put on the cell that is given, and DFT gives their effect on the gap.", "Such potentials' expansions are typically 10 to 20% off measurement, and sometimes far more.", "The phonons were calculated in one supercell, of 56 atoms and with one wave vector for its electrons, and interpolated to a mesh of 12×12×12, with a correction for longer polar waves.", "With Ir, spin–orbit coupling can change an edge and its shift.", "Fröhlich's binding, αħω, is what the field of the polar phonons alone would give a carrier at its band edge, and is only for comparison. Its mass is the square of the mean of √m over directions and over the edge's bands, a polar phonon's energy from the edge.", "A band edge's k is in the reciprocal vectors of the cell that is given.", "The gap at 300 K is the ground state's gap without spin–orbit coupling plus the shift, so it has that gap's error.", "The remaining notes are on the crystal's structure and ground state.", "The gap in r²SCAN is typically 20 to 30% too narrow, by our tests."], "caution": "Some of these results are doubtful; see the notes after them.", "values": {"slope_at_300_K_meV_per_K": -0.35, "zero_point_shift_meV": -61, "shift_at_300_K_meV": -130, "change_from_0_to_300_K_meV": -69, "band_gap_at_300_K_in_r²SCAN_eV": 1.13, "by_vibrations_at_a_fixed_lattice": {"slope_at_300_K_meV_per_K": -0.34, "zero_point_shift_meV": -59, "shift_at_300_K_meV": -126}, "by_thermal_expansion": {"slope_at_300_K_meV_per_K": -0.01, "zero_point_shift_meV": -2, "shift_at_300_K_meV": -4}, "valence_edge_at_a_fixed_lattice": {"at": "X", "slope_at_300_K_meV_per_K": 0.18, "zero_point_shift_meV": 32, "shift_at_300_K_meV": 69}, "conduction_edge_at_a_fixed_lattice": {"at": "a point near k = (0.94, 0, 0)", "slope_at_300_K_meV_per_K": -0.15, "zero_point_shift_meV": -27, "shift_at_300_K_meV": -58}, "frohlich_coupling": {"hole": 0.28, "electron": 0.15}, "frohlich_binding_meV": {"hole": 6, "electron": 3}, "frohlich_mass_m_e": {"hole": 1.5, "electron": 0.38}, "mean_electronic_permittivity": 10.5, "mean_static_permittivity": 11.7, "mean_polar_phonon_meV": 23, "mean_phonon_meV": 31, "rms_displacement_along_one_axis_pm": {"S": {"0 K": 4.3, "300 K": 6.8}, "Zn": {"0 K": 4.5, "300 K": 9.0}, "Ir": {"0 K": 2.6, "300 K": 5.8}}, "volume_change_in_a_learned_potential_percent": {"0 K": 0.36, "300 K": 0.62}}, "structure": {"origin_choice": 2, "cell": {"a": 9.996}, "sites": [["Zn", "8a", 0.125, 0.125, 0.125], ["Ir", "16d", 0.5, 0.5, 0.5], ["S", "32e", 0.2633, 0.2633, 0.2633]], "relaxed_in": "r²SCAN", "starting_structure": "a calculated one from the Open Quantum Materials Database"}, "ground_state": {"method": "r²SCAN", "program": "our DFT code", "energy_above_hull_meV_per_atom": 3, "band_gap_eV": 1.26, "band_gap_with_spin_orbit_eV": 1.29, "magnetic_order": "none"}, "notes_on_the_results": {"notes": ["A second learned potential, PET-MAD, gives its own expansion, likewise of a structure that it relaxed, which moves the gap by −3 meV at 0 K and −6 meV at 300 K, with a slope of −0.015 meV/K.", "Halving that mesh moves the shifts at 0 and 300 K by 3 and 0 meV, and the slope by 0.01 meV/K.", "The conduction edge's shift was taken 0.04 Å⁻¹ from it, at the nearest point that the sums' meshes hold, which makes it less sure.", "In VASP's runs for the vibrations, the gap between the wave vectors of the ground state's edges is 1.23 eV before any shift."]}, "run_times": {"this_property": ["Our DFT code, r²SCAN single point, 8 runs (14 atoms): from 5 s (6×6×6 k-mesh) to 8 s (5×5×5 k-mesh) on 4 vCPUs (AMD EPYC), summing to 50 s.", "Our DFT code, r²SCAN DFPT permittivity and Born charges with their ground state (14 atoms, 5×5×5 k-mesh, further k-points of its own for the field's response): 16 s on 16 vCPUs (AMD EPYC).", "The learned potential PET-OMAD, relaxation, and quasi-harmonic phonons in supercells (14-atom unit cell): 86 s on 4 vCPUs (AMD EPYC).", "Our DFT code, r²SCAN single point with band energies, 7 runs (14 atoms, 4×4×4 k-mesh, bands at 9 k-points): 5 to 6 s each on 4 vCPUs (AMD EPYC), summing to 36 s.", "The learned potential PET-MAD, relaxation, and quasi-harmonic phonons in supercells (14-atom unit cell): 1.7 min on 4 vCPUs (AMD EPYC)."]}}